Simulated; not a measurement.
{"formula": "PdCu", "space_group": "Pm-3m", "property": "phonon spectrum", "method": {"name": "harmonic phonons by finite displacements in r²SCAN", "program": "The DFT code for the forces and phonopy 4.13 for the interpolation, with our own scripts for the force constants and sums", "known_error": "In our tests on crystals that r²SCAN makes metals without moments, the entropy at 298 K was typically 2% from the measured one and at worst 13% too low (13 crystals), the highest optical frequency at Γ, without any longitudinal shift, typically 4% and at worst 14% (14), and the zone's boundary wasn't tested."}, "notes": ["The force constants are from frozen waves at 10 distinct wavevectors, on a superlattice that is at least 11 Å across.", "The electrons are smeared by 0.15 eV, which weakens any anomaly that comes from the Fermi surface.", "The sums over the modes are given whether or not the crystal survives to each temperature, and leave out anharmonicity, thermal expansion and the electrons' part.", "The k-points can move a metal's low modes far: in our tests a denser mesh raised one by half in one metal, and made a large imaginary one real in another.", "An instability that the Fermi surface causes between the calculated wavevectors could be missed, as could a weak one to a uniform strain.", "The Debye temperature is that of a Debye spectrum with the same mean frequency, and can lie far from the usual one, which rests on the sound waves.", "The dispersion's lines are in the reciprocal axes of the conventional cell, and run from Γ up to the wave that doubles the primitive cell. A point with * is interpolated, which is least sure for the lowest branches, and can make a real mode imaginary."], "caution": "The crystal's structure or ground state is in some doubt; see the notes after the results.", "structure": {"cell": {"a": 2.98}, "sites": [["Pd", "1a", 0, 0, 0], ["Cu", "1b", 0.5, 0.5, 0.5]], "relaxed_in": "r²SCAN", "starting_structure": "a measured one from the Crystallography Open Database"}, "values": {"has_imaginary_modes": false, "highest_frequency_cm-1": 236, "optical_frequencies_at_gamma_cm-1": [214, 214, 214], "frequencies_at_zone_boundary_cm-1": {"M": [48, 48, 127, 175, 236, 236], "X": [130, 130, 171, 181, 181, 189], "R": [155, 155, 155, 171, 171, 171]}, "dispersion_cm-1": {"(ζ, 0, 0)": {"ζ = 0": [0, 0, 0, 214, 214, 214], "ζ = 1/8*": [42, 42, 58, 211, 211, 214], "ζ = 1/4": [82, 82, 109, 202, 202, 211], "ζ = 3/8*": [115, 115, 149, 189, 189, 202], "ζ = 1/2": [130, 130, 171, 181, 181, 189]}, "(ζ, ζ, 0)": {"ζ = 0": [0, 0, 0, 214, 214, 214], "ζ = 1/8*": [18, 58, 97, 203, 207, 217], "ζ = 1/4": [35, 103, 152, 187, 192, 224], "ζ = 3/8*": [46, 98, 125, 178, 222, 232], "ζ = 1/2": [48, 48, 127, 175, 236, 236]}, "(ζ, ζ, ζ)": {"ζ = 0": [0, 0, 0, 214, 214, 214], "ζ = 1/8*": [47, 47, 119, 194, 214, 214], "ζ = 1/4": [92, 92, 125, 201, 208, 208], "ζ = 3/8*": [104, 130, 130, 193, 193, 208], "ζ = 1/2": [155, 155, 155, 171, 171, 171]}}, "density_of_states": {"bin_width_cm-1": 20, "percent_of_modes": [0, 1, 4, 7, 10, 10, 13, 6, 5, 16, 20, 9]}, "mean_frequency_cm-1": 154, "mean_frequency_by_element_cm-1": {"Pd": 137, "Cu": 170}, "debye_temperature_of_the_mean_frequency_K": 294, "widest_gap_cm-1": 0, "zero_point_energy_meV_per_atom": 28.5, "vibrational_free_energy_meV_per_atom": {"50 K": 28, "100 K": 24, "200 K": 4, "298 K": -28, "600 K": -167, "1000 K": -412}, "vibrational_entropy_J_per_K_mol_atoms": {"50 K": 3.7, "100 K": 12.2, "200 K": 26.0, "298 K": 35.2, "600 K": 52.2, "1000 K": 64.8}, "isochoric_heat_capacity_J_per_K_mol_atoms": {"50 K": 7.7, "100 K": 16.7, "200 K": 22.3, "298 K": 23.7, "600 K": 24.6, "1000 K": 24.8}, "isochoric_specific_heat_at_298_K_J_per_g_K": 0.279, "mean_on_site_force_constant_N_per_m": {"Pd": 137, "Cu": 118}, "rms_displacement_along_one_axis_at_298_K_Å": {"Pd": 0.086, "Cu": 0.092}, "rms_displacement_along_one_axis_at_0_K_Å": {"Pd": 0.038, "Cu": 0.043}}, "ground_state": {"method": "r²SCAN", "program": "dft", "energy_above_hull_meV_per_atom": 0, "magnetic_order": "none"}, "notes_on_the_results": {"notes": ["The zone's boundary is listed only where a wave doubles the cell. The softest mode there has 54% of its kinetic energy on Pd and 46% on Cu. Cu moves furthest.", "The spectrum has no gap wider than 6 cm⁻¹.", "The remaining notes are on the crystal's structure and ground state.", "Learned potentials relaxed some other structures of this formula and put them higher, and DFT didn't calculate them, so one may still be lower."]}, "run_times": {"this_property": ["r²SCAN single point (2 atoms, 8,192 k-points): 4 s on 4 vCPUs (AMD EPYC).", "r²SCAN single point, 11 runs: from 15 s (4 atoms, 4,096 k-points) to 2.4 min (8 atoms, 2,048 k-points) on 16 vCPUs, summing to 11 min.", "phonopy, phonon spectrum and thermal properties from given force constants (2 atoms): 2 s on 4 vCPUs (AMD EPYC).", "phonopy, phonon density of states from given force constants (2 atoms): 2 s on 4 vCPUs (AMD EPYC).", "phonopy, phonon dispersion from given force constants (2 atoms): 2 s on 4 vCPUs (AMD EPYC).", "Together these used 2.9 vCPU-hours."]}}